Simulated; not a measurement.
{"formula": "CaNiCrO(PO4)2", "space_group": "Pnma", "property": "relaxed structure and formation energy", "method": {"name": "r²SCAN+U (U = 2.4 eV on Ni and 1 eV on Cr)", "program": "dft", "known_error": "On oxides and halides with a U in our tests, it missed measured formation enthalpies by 0.03 eV per atom and volumes by 1% on average. Its competing phases and elements may have used any of our builds. Put on one zero, their energies agreed within 0.13 meV per atom in nine of ten, but about one magnetic run in fifty ended in another state."}, "notes": ["A learned potential took the relaxation's first steps, and DFT finished it. No distortion of lower symmetry was looked for, except any that an order of spins or orbitals brings, so the crystal may be unstable against one.", "The hull is built from a list of measured and predicted phases of these elements, in the same method. Most of those were relaxed by a learned potential and then loosely by DFT, which in a few left the potential's cell as it was.", "The energies of the metals with a U, and of O₂, F₂ and Cl₂, each have a shift that is fitted to measured formation enthalpies.", "A label such as P1 counts that element's sites, in the structure's order.", "The formation energy is relative to fcc Ca, Ni's fitted energy, Cr's fitted energy, black P (measured enthalpies usually start from red P or else from white P, which lies higher) and O₂'s fitted energy.", "Our list of phases has no other structure of this formula, so none was compared.", "The relaxed crystal is itself among the listed phases, one from the Materials Project.", "In our tests on oxides, the gap in r²SCAN with a U missed measured ones by 0.5 eV on average, and was about as often too wide as too narrow.", "r²SCAN+U can choose the wrong magnetic order, or give one to a crystal that really has none."], "caution": "Some of these results are doubtful; see the notes after them.", "values": {"formation_energy_eV_per_atom": -2.488, "energy_above_hull_meV_per_atom": 6, "band_gap_eV": 1.1, "gap_is_direct": true, "least_direct_gap_eV": 1.1, "density_g_per_cm3": 3.57, "volume_Å3_per_atom": 11.85, "magnetic_order": "ferrimagnetic", "kind_of_order_is_decided_in_this_method": true, "net_moment_μB_per_formula_unit": 0.0, "dimensions_of_bonding": 3, "is_polar": false, "nearest_neighbours_Å": {"P–O": 1.52, "Cr–O": 1.7, "Ni–O": 2.03, "Ca–O": 2.28}, "neighbours": {"Ca": "6 O (2 at 2.28, 3 at 2.44 and 1 at 2.61 Å) [CaO₆ octahedron, uneven bonds, angles 59 to 116°; 1 more O at 3.09 Å]", "Ni": "6 O (2 at 2.03, 2 at 2.05 and 2 at 2.07 Å) [NiO₆ octahedron, angles 75 to 105°]", "Cr": "6 O at 1.70 to 2.14 Å [CrO₆ octahedron, uneven bonds, angles 71 to 99°]", "P1 and P2": "4 O at 1.52 to 1.57 Å", "O1": "1 P at 1.52 Å and 1 Cr at 1.84 Å (P–O–Cr 173°)", "O2": "1 Cr at 1.70 Å and 2 Ni at 2.07 Å", "O3, O4 and O6": "1 P at 1.54 to 1.57 Å, 1 Cr at 1.98 to 2.14 Å (P–O–Cr 92 to 136°) and 1 Ca at 2.44 to 2.61 Å", "O5": "1 P at 1.53 Å and 2 Ni at 2.03 Å", "O7": "1 P at 1.52 Å, 1 Ni at 2.05 Å and 1 Ca at 2.28 Å"}, "shortest_distances_of_other_pairs_Å": {"Ni–Ni": 3.2, "Ni–Cr": 3.41, "Ca–Ni": 3.6, "Ca–Cr": 3.8}, "lowest_mixture_of_other_formulas": [{"formula": "CaNi3(P2O7)2", "space_group": "P2_1/c", "share_of_atoms": 0.524, "formation_energy_eV_per_atom": -2.362, "structure_is_from": "the Materials Project"}, {"formula": "Ca2P2O7", "space_group": "P4_1", "share_of_atoms": 0.262, "formation_energy_eV_per_atom": -3.098}, {"formula": "CrO2", "space_group": "P4_2/mnm", "share_of_atoms": 0.214, "formation_energy_eV_per_atom": -2.077, "structure_is_from": "the Materials Project"}], "energy_above_that_mixture_meV_per_atom": 6}, "structure": {"cell": {"a": 13.992, "b": 6.394, "c": 7.418}, "sites": [["Ca", "4c", 0.2203, 0.25, 0.1281], ["Ni", "4a", 0, 0, 0], ["Cr", "4c", 0.115, 0.25, 0.6565], ["P", "4c", 0.3043, 0.25, 0.6039], ["P", "4c", 0.44, 0.25, 0.1509], ["O", "4c", 0.0139, 0.25, 0.4983], ["O", "4c", 0.0537, 0.25, 0.8538], ["O", "4c", 0.2252, 0.25, 0.4569], ["O", "4c", 0.2407, 0.25, 0.7781], ["O", "4c", 0.4928, 0.25, 0.3311], ["O", "8d", 0.1282, 0.561, 0.6383], ["O", "8d", 0.135, 0.5525, 0.0976]], "relaxed_in": "r²SCAN+U (U = 2.4 eV on Ni and 1 eV on Cr)", "before_relaxation": {"source": "a calculated one from the Materials Project", "space_group": "Pnma", "cell": {"a": 14.181, "b": 6.461, "c": 7.512}, "sites": [["Ca", "4c", 0.2211, 0.25, 0.1207], ["Ni", "4a", 0, 0, 0], ["Cr", "4c", 0.1164, 0.25, 0.6514], ["P", "4c", 0.3062, 0.25, 0.6109], ["P", "4c", 0.4391, 0.25, 0.1509], ["O", "4c", 0.0159, 0.25, 0.4912], ["O", "4c", 0.0558, 0.25, 0.855], ["O", "4c", 0.228, 0.25, 0.4624], ["O", "4c", 0.2412, 0.25, 0.7821], ["O", "4c", 0.4872, 0.25, 0.3341], ["O", "8d", 0.1289, 0.5622, 0.6326], ["O", "8d", 0.1339, 0.552, 0.1062]]}}, "notes_on_the_results": {"notes": ["Through its 6 O, Ca shares an edge with 1 P, and corners with 2 Ni, 4 Cr and 4 P. Through its 6 O, Ni shares edges with 2 Ni, and corners with 2 Ca, 2 Cr and 4 P. Through its 6 O, Cr shares an edge with 1 P, and corners with 4 Ca, 2 Ni and 3 P. Through its 4 O, P1 shares an edge with 1 Cr, and corners with 4 Ca and 2 Ni. Through its 4 O, P2 shares an edge with 1 Ca, and corners with 2 Ni and 3 Cr.", "Occupations of the d shells' natural orbitals, out of 1 for each spin, with U = 1 eV on Cr and 2.4 eV on Ni: Ni, majority 1.00 × 3, 0.99 × 2 and minority 1.00, 0.99, 0.98, 0.15, 0.13; Cr, majority 0.97 × 2, 0.46, 0.41, 0.30 and minority 0.33, 0.26, 0.21, 0.16, 0.12.", "The electrons with a U may settle in several states, and this is the lowest that a search found in this cell.", "The band gap is direct, at Γ. Both edges of the gap belong to the spin of the negative moments."]}, "run_times": {"relaxation_and_ground_state": ["The learned potential PET-OMat, first guess at the structure, which DFT may not use (56 atoms): 21 s on 4 vCPUs (AMD EPYC).", "r²SCAN+U single point, 45 runs (spin-polarised): from 16 s (56 atoms, 24 k-points, light settings) to 2.4 min (112 atoms, 32 k-points) on 16 vCPUs, summing to 24 min.", "r²SCAN+U single point, 3 runs (56 atoms, light settings): from 35 s (16 k-points) to 40 s (8 k-points, spin-polarised) on 4 vCPUs (AMD EPYC), summing to 1.8 min.", "r²SCAN+U search for the lowest filling of the orbitals, 2 runs (56 atoms, 4 k-points, spin-polarised, light settings): 65 s to 3.4 min each on 4 vCPUs (AMD EPYC).", "r²SCAN+U relaxation, 3 runs (spin-polarised): from 54 s (56 atoms, 18 k-points, 8 steps) to 2.1 min (112 atoms, 8 k-points, 8 steps) on 16 vCPUs (AMD EPYC), summing to 4.0 min.", "r²SCAN+U single point with band energies, 2 runs (56 atoms, 64 k-points, spin-polarised): 69 s (bands at 4 k-points) and 93 s (bands at 36 k-points) on 16 vCPUs (AMD EPYC).", "Together these used 8.7 vCPU-hours."]}}